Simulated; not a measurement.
{"formula": "MgAu2O4", "space_group": "I4_1/a", "property": "refractive index and optical absorption", "method": {"name": "r²SCAN by independent particles, moved to HSE06's gap, without excitons, local fields, phonons or spin–orbit coupling", "program": "dft", "known_error": "In our tests on 54 crystals with direct gaps over 1.2 eV, it missed the refractive index measured below the gap by 3% on average, while Abbe numbers were about a quarter too high, and absorption near the edge was often only half the measured."}, "notes": ["If p, d or f levels of Au form a band edge, spin–orbit coupling mixes them, which can brighten a weak or forbidden transition, though not one that parity forbids, and can shrink the spread between polarisations.", "If this gap lies between the filled and the empty d levels of Au, excitations within that shell can absorb light far below it.", "The onsets share the error of HSE06's gap. In our one test on a compound with trivalent Cu, Ag or Au, the mixed-valent AgO, HSE06's gap was a few tenths of an eV narrower than the measured one, though it often overstates other metals' gaps between d levels.", "The remaining notes are on the crystal's structure and ground state.", "In our tests on compounds of Rh, Ir, Pd, Pt or Au with oxygen or a halogen, the gap in r²SCAN was typically 30 to 50% narrower than HSE06's, which may itself be too wide.", "With spin–orbit coupling a gap in r²SCAN is usually too narrow, so it needn't be nearer the real one than the gap without."], "caution": "Some of these results are doubtful; see the notes after them.", "values": {"refractive_index_at_long_wavelengths": 2.52, "electronic_permittivity": 6.37, "refractive_index_at_589_nm": 2.67, "refractive_index_at_589_nm_by_polarisation": {"across c": 2.6, "along c": 2.79}, "birefringence_at_long_wavelengths": 0.166, "birefringence_at_589_nm": 0.186, "abbe_number": 13, "onset_of_direct_absorption_at_1_per_μm_eV": 3.32, "onset_above_band_gap_eV": 0.37, "onset_of_direct_absorption_at_10_per_μm_eV": 3.73, "direct_absorption_at_589_nm_per_μm": 0, "efficiency_of_an_ideal_solar_cell_0.5_μm_thick_by_direct_absorption_percent": 2.6}, "structure": {"origin_choice": 2, "cell": {"a": 5.697, "c": 10.212}, "sites": [["Mg", "4a", 0, 0.25, 0.125], ["Au", "8d", 0, 0, 0.5], ["O", "16f", 0.1852, 0.0607, 0.3351]], "relaxed_in": "r²SCAN", "starting_structure": "a guess, made by putting other elements into another crystal's structure, and relaxing or resizing it with learned potentials"}, "ground_state": {"method": "r²SCAN", "program": "dft", "energy_above_hull_meV_per_atom": 0, "magnetic_order": "none"}, "notes_on_the_results": {"notes": ["Every transition is moved up by 1.09 eV, which makes the least direct gap 2.95 eV, as in HSE06. That is also its band gap.", "The transition across r²SCAN's least direct gap, at Γ, is forbidden or nearly so: its Kane energy 2|p|²/m is under 0.01 eV. The first transition at that point whose mean Kane energy is 1 eV or more lies 1.67 eV higher.", "Direct absorption that is under 1 per μm, but can still matter in a thick piece, begins at the least direct gap of 2.95 eV.", "Some polarisation reaches 1 per μm at 3.30 eV, and at 3.42 eV all of them do, a spread of 0.12 eV. By axis, it is first reached at 3.30 eV across c and 3.42 eV along c.", "Up to 10 eV, the mean ε₂, smoothed, has peaks of 13 at 5.0 eV and 6.8 at 7.0 eV.", "Sunlight (AM1.5G) offers 2.1 mA/cm² above the band gap of 2.95 eV, of which a film 500 nm thick on a mirror, with no reflection at its front, absorbs 1.1. With only the radiative loss of a perfect absorber with that gap, a film's efficiency would be 2.6%.", "Spin–orbit coupling, which is left out, narrows the least direct gap by 0.16 eV, and may move the onsets by as much.", "In hindsight, the test on AgO probably shows no error of HSE06's."]}, "run_times": {"this_property": ["HSE06 single point (14 atoms, 4×4×4 k-mesh): 12 s on 16 vCPUs (AMD EPYC).", "r²SCAN single point with independent-particle optics, 2 runs (14 atoms, 5×5×5 k-mesh): 11 s (1 k-point for the optics, 20 empty bands) and 1.9 min (39 empty bands) on 4 vCPUs (AMD EPYC).", "Together these used 12 vCPU-minutes."]}}